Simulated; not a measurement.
{"formula": "Tl2CeP2S7", "space_group": "P2_1/c", "property": "a calculation that gave no result", "of": "relaxed structure and ground state", "method": {"name": "PBE0", "program": "The DFT code and perhaps", "in_general": "The crystal is relaxed with density functional theory in a plane-wave PAW code, using PBE0, a hybrid functional with a quarter of exact exchange, with spin. DFT starts from a learned potential's guess (PET-MAD or PET-OMat) where that lies near the starting structure, and from the starting structure too where the guess goes far. A few collinear magnetic orders are tried wherever a moment survives, and the relaxation keeps the starting symmetry unless such an order lowers it. All this is at 0 K, for perfectly ordered crystals, without zero-point energy, spin–orbit coupling, a Hubbard U or long-range dispersion forces. Here r²SCAN relaxes each crystal first and searches its magnetic orders. PBE0 then relaxes it again on a coarser k-mesh, and its energy is corrected to the usual mesh by the change that r²SCAN shows between the two. In HSE06, where we tested it, that leaves an error of about 2 meV per atom in an insulator, and up to 20 in a metal. Where both functionals give a crystal no moments and a gap of over 0.15 eV, and r²SCAN shows that the coarser mesh displaces its structure, that is corrected in the same way."}, "notes": ["Its times may leave out other runs that it had begun."], "structure": {"relaxed_in": null, "starting_structure": "a measured one from the Crystallography Open Database", "before_relaxation": {"space_group": "P2_1/c", "cell": {"a": 9.27, "b": 6.675, "c": 20.486, "beta": 108.41}, "sites": [["Tl", "4e", 0.1752, 0.008, 0.313], ["Tl", "4e", 0.2458, 0.5123, 0.4899], ["Ce", "4e", 0.3383, 0.0226, 0.6518], ["P", "4e", 0.0329, 0.0063, 0.4533], ["P", "4e", 0.4324, 0.5118, 0.3349], ["S", "4e", 0.0519, 0.2447, 0.6005], ["S", "4e", 0.0733, 0.7485, 0.0998], ["S", "4e", 0.2194, 0.0004, 0.7659], ["S", "4e", 0.2609, 0.0204, 0.4885], ["S", "4e", 0.4106, 0.0529, 0.2159], ["S", "4e", 0.4497, 0.7477, 0.3991], ["S", "4e", 0.4736, 0.238, 0.8943]]}}, "notes_on_the_results": {"notes": ["It was stopped before it finished."]}, "run_times": {"this_calculation": ["The learned potential PET-MAD, first guess at the structure, which DFT may not use (48 atoms): 18 s on 4 vCPUs (AMD EPYC).", "r²SCAN single point, 7 runs (48 atoms): from 95 s to 11 min (both of those: 12 k-points, spin-polarised, light settings) on 16 vCPUs, summing to 40 min.", "r²SCAN single point (48 atoms, 48 k-points, spin-polarised): 17 min on 32 vCPUs (Intel Xeon).", "r²SCAN relaxation, with its SCF unconverged, 2 runs (48 atoms, spin-polarised): 5.8 min (18 k-points) and 9.0 min (36 k-points) on 16 vCPUs (AMD EPYC).", "r²SCAN relaxation, 2 runs (48 atoms, spin-polarised): 15 min (36 k-points, 2 steps) and 37 min (18 k-points, 14 steps) on 32 vCPUs (AMD EPYC).", "r²SCAN relaxation (48 atoms, 36 k-points, spin-polarised, 2 steps): 34 min on 16 vCPUs (Intel Xeon).", "PBE0 single point, 4 runs (48 atoms, 6 k-points, spin-polarised): 97 min to 2.4 h each on 32 vCPUs, summing to 7.6 h.", "PBEsol+U single point, with its SCF unconverged, 4 runs (48 atoms, 4 k-points, spin-polarised): 9.0 to 21 min each on 4 vCPUs (AMD EPYC), summing to 58 min.", "PBEsol+U single point, 2 runs (48 atoms, 4 k-points, spin-polarised): 5.5 to 5.8 min each on 16 vCPUs (AMD EPYC).", "PBEsol+U single point, 2 runs (48 atoms, 4 k-points, spin-polarised): 68 to 70 s each on 4 vCPUs (AMD EPYC).", "PBEsol+U search for the lowest filling of the orbitals, 2 runs (48 atoms, 4 k-points, spin-polarised, light settings): 3.7 to 4.9 min each on 4 vCPUs (AMD EPYC).", "PBE0 relaxation, unfinished (48 atoms, 6 k-points, spin-polarised): 10 h on 32 vCPUs (Intel Xeon).", "Together these used 631 vCPU-hours."]}}